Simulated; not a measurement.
{"material": "amorphous SiO₂/largely crystalline HfO₂ with an oxide layer of 50% V and 50% Y", "family": "dipole layers between amorphous silica and largely crystalline hafnia", "design": {"dopant": "V", "codopant": "Y", "share": 50}, "added_cations_1e14_per_cm2": {"V": 3.63, "Y": 3.63}, "method": "Learned potentials made this structure. NEP89 quenched the two films, and PET-MAD relaxed them, and then, with every mass set to 25 u, melted the middle of the stack at 5000 K, held it at 3200 K for 4.5 ps, cooled it to 1400 K in 9 ps and then to 100 K, and relaxed it. r²SCAN at 500 eV (PAW, Γ point, dipole correction) then relaxed it for up to 12 steps, towards 0.12 eV/Å. Atoms tagged 0 stayed where the potentials put them, and those tagged 2 moved as one body. The undoped stacks' and crystalline oxides' values were calculated beforehand in the DFT code, with the same PAW files. A threshold shift is the vacuum step of a blank, which is the same stack with a layer of HfO₂, less this stack's.", "check_against_measurements": "This method missed its check: for six elements, differences between mean shifts were 0.32 V off, where 0.25 was allowed and predicting no change gives 0.44. That supports a large change's direction, and not its size. The other quantities are unchecked. No measured shift was compared for V. Measured with Y alone, in other stacks: −0.14 V for 0.1 nm of its oxide, and −0.22 V for 0.7 nm (Zheng et al., IEEE Transactions on Electron Devices, 2022).", "limits": "There is no silicon channel, gate metal or fixed charge, and the layer was put at the interface by hand. The potentials have no explicit long-range electrostatics. PET-MAD's energies favour large dipoles more than r²SCAN's do, so it probably exaggerates differences between layers. The slab's free faces can set its gap. The melt's height is fixed by an assumed volume for each oxide, which the added thickness mostly repeats.", "note": "This is one small glass. Its step scatters from glass to glass by 0.6 to 1.2 V, depending on the layer, so only the mean of many is a prediction. A state's shares are as the DFT code divides it among the atoms, and another division would give other shares.", "zero_of_the_shifts": "The blank only adds HfO₂ to HfO₂, which should shift nothing, yet its vacuum step lies 0.26 ± 0.05 V from that of the stack with no layer, for an unknown cause. So the zero of these shifts is unsure by about that much, and those from the blank were mostly more negative than the measured ones. This layer's mean shift is negative from the blank and positive from the stack with no layer, so the calculation doesn't show which way it moves a threshold.", "threshold_shift_of_all_cells_V": {"mean": -0.261, "standard_error": 0.068, "cells": 127, "mean_from_the_stack_with_no_layer": 0.007}, "r2SCAN": {"vacuum_step_hafnia_less_silica_eV": -1.684, "slab_gap_eV": 2.424, "highest_filled_state_shares": {"O": 0.95, "Si": 0.04, "Hf": 0.0, "Y": 0.01, "V": 0.0}, "lowest_empty_state_shares": {"O": 0.25, "Si": 0.0, "Hf": 0.02, "Y": 0.02, "V": 0.71}, "threshold_shift_V": 0.302, "largest_force_left_eV_per_angstrom": 0.093, "dopants": {"V": {"effective_coordination_number": 3.96, "oxygen_bond_angstrom": 1.713, "share_of_its_oxygens_on_Si": 0.19, "share_of_its_oxygens_on_Hf": 0.56}, "Y": {"effective_coordination_number": 5.49, "oxygen_bond_angstrom": 2.258, "share_of_its_oxygens_on_Si": 0.27, "share_of_its_oxygens_on_Hf": 0.64}}, "Si_O_Si_bridges": 43, "oxygens_on_one_Si": 10, "O_O_bonds": 0}, "structure_from_the_learned_potentials": {"cell_angstrom": [10.5, 10.5, 30.0], "elements": "O O O O O O O O Si O Si O O O Si O Si O O Si O Si O O Si Si Si O O O Si O O O Si O Si O O O Si O O O O O O O O Si Si Si Si O Si O O O O Si O O Si O Si O Si O O O Si Si Hf O O Hf Hf O O O O Hf O O O O O Hf O Hf O O O O Hf O O Hf O Hf O Hf O O O O O O Hf O O O O Hf Hf Hf O Hf O O Hf O O O Hf O Hf O O O Hf Hf O O Hf O Hf O O O Hf O Hf O O O Y O O O O O O Y O O V O V O O Y O V Y V O O", "tags": "001010101101101100101000000111100101010101101000101000101111001110101011212122221212212111121121211212122211222212112122112122122122112111121211111111111111111111111111", "positions_angstrom": [[5.346, 7.885, 5.702], [6.791, 5.822, 6.103], [8.351, 10.393, 13.342], [0.037, 2.566, 6.918], [6.026, 5.957, 12.082], [3.437, 4.273, 8.337], [8.088, 4.434, 12.636], [1.665, 0.792, 5.95], [5.077, 8.845, 14.257], [6.083, 0.816, 10.335], [1.586, 2.216, 6.712], [7.274, 4.902, 10.113], [2.025, 10.383, 13.046], [2.336, 8.826, 7.448], [7.629, 0.758, 9.793], [1.628, 3.22, 10.104], [7.77, 0.373, 6.551], [4.191, 5.452, 6.079], [5.973, 3.195, 11.766], [1.474, 7.513, 7.925], [4.336, 1.084, 12.16], [8.383, 5.905, 6.372], [7.542, 0.557, 8.146], [5.347, 9.317, 7.899], [9.937, 8.491, 6.162], [5.214, 8.133, 9.013], [2.143, 9.734, 6.087], [0.071, 1.107, 11.85], [5.234, 8.334, 12.704], [3.915, 8.514, 9.877], [0.878, 10.268, 11.897], [5.153, 6.782, 8.098], [8.458, 3.424, 8.238], [3.0, 2.156, 13.992], [2.932, 2.97, 9.152], [4.202, 10.21, 14.363], [5.375, 6.476, 6.501], [7.833, 7.966, 12.274], [8.534, 5.994, 7.997], [1.691, 9.848, 10.538], [9.028, 3.075, 6.74], [10.287, 9.046, 12.177], [9.935, 4.807, 9.896], [8.937, 9.77, 6.252], [7.37, 1.131, 15.527], [9.098, 7.178, 5.626], [3.725, 9.862, 5.646], [1.899, 6.135, 7.145], [8.308, 2.046, 10.444], [8.52, 4.809, 9.108], [6.325, 7.546, 11.793], [2.922, 4.879, 6.906], [5.168, 9.394, 6.27], [10.449, 7.977, 7.617], [8.697, 9.325, 12.06], [0.84, 8.941, 5.383], [6.293, 7.896, 10.201], [8.29, 9.974, 10.626], [6.364, 5.024, 15.58], [3.374, 0.682, 13.381], [6.382, 10.398, 5.837], [2.355, 1.893, 8.099], [2.438, 8.423, 10.454], [4.178, 2.506, 9.99], [5.179, 1.917, 11.077], [8.192, 1.866, 6.043], [7.792, 10.198, 14.952], [2.261, 3.598, 6.114], [1.645, 7.38, 9.505], [8.988, 4.465, 5.888], [0.597, 4.208, 10.838], [6.835, 4.6, 11.644], [3.96, 2.412, 24.192], [1.329, 8.034, 20.889], [2.671, 4.165, 24.562], [10.466, 3.076, 19.365], [1.294, 4.164, 23.092], [0.172, 9.414, 22.795], [7.952, 5.907, 22.601], [7.946, 9.409, 22.6], [8.588, 6.922, 18.396], [3.956, 9.412, 24.192], [1.085, 4.71, 18.217], [5.425, 5.913, 22.794], [5.11, 7.662, 24.613], [8.275, 4.506, 17.263], [2.698, 9.412, 22.609], [6.098, 9.441, 20.294], [8.072, 9.433, 19.833], [8.249, 2.535, 16.689], [8.776, 6.12, 15.169], [7.916, 7.661, 24.553], [6.159, 9.372, 18.308], [6.523, 7.512, 21.037], [1.293, 7.665, 23.094], [3.477, 6.098, 17.015], [2.665, 0.662, 24.563], [2.723, 9.587, 20.364], [3.63, 3.572, 18.683], [3.962, 5.912, 24.19], [7.166, 2.31, 18.389], [6.545, 4.164, 23.087], [6.503, 0.786, 20.984], [10.357, 7.665, 24.617], [5.112, 4.163, 24.614], [2.668, 7.665, 24.565], [8.939, 3.089, 14.764], [1.593, 1.295, 16.135], [9.205, 9.412, 24.184], [2.702, 5.916, 22.608], [0.174, 2.415, 22.796], [5.421, 9.415, 22.797], [1.341, 3.881, 20.867], [9.207, 2.414, 24.185], [1.015, 0.455, 17.87], [7.411, 2.449, 20.311], [5.108, 0.664, 24.616], [9.681, 4.733, 13.969], [7.915, 0.665, 24.549], [10.355, 0.663, 24.613], [8.158, 8.766, 17.837], [8.777, 9.523, 16.052], [7.918, 4.166, 24.562], [5.831, 6.118, 19.032], [6.538, 0.664, 23.084], [7.948, 2.421, 22.601], [9.931, 9.284, 20.638], [0.177, 5.915, 22.8], [10.359, 4.162, 24.615], [3.86, 0.725, 20.529], [1.291, 0.664, 23.092], [9.206, 5.911, 24.187], [9.436, 7.345, 20.806], [4.481, 7.714, 15.244], [6.541, 7.664, 23.083], [2.475, 9.706, 18.376], [7.914, 6.093, 20.15], [0.878, 3.814, 14.894], [9.398, 4.704, 19.97], [2.7, 2.41, 22.61], [4.717, 5.974, 20.62], [5.422, 2.415, 22.796], [3.097, 2.603, 20.509], [6.832, 4.358, 20.896], [1.58, 5.469, 11.178], [9.936, 2.021, 17.615], [4.316, 5.489, 15.12], [4.245, 4.112, 21.042], [2.946, 5.987, 19.505], [6.821, 7.396, 16.769], [3.158, 5.46, 13.348], [9.272, 1.856, 20.284], [0.001, 3.748, 12.263], [4.804, 7.754, 17.69], [1.643, 1.921, 19.06], [3.156, 3.758, 16.19], [2.789, 4.88, 18.091], [10.184, 9.543, 18.575], [7.614, 5.839, 16.38], [4.306, 8.275, 20.103], [0.556, 6.306, 13.572], [8.878, 2.118, 12.491], [6.552, 9.208, 14.759], [2.077, 2.756, 15.343], [0.721, 6.027, 20.218], [1.925, 6.307, 12.608], [2.472, 7.846, 11.984], [1.039, 0.191, 20.934]]}, "structure_after_r2SCAN": {"cell_angstrom": [10.5, 10.5, 30.0], "elements": "O O O O O O O O Si O Si O O O Si O Si O O Si O Si O O Si Si Si O O O Si O O O Si O Si O O O Si O O O O O O O O Si Si Si Si O Si O O O O Si O O Si O Si O Si O O O Si Si Hf O O Hf Hf O O O O Hf O O O O O Hf O Hf O O O O Hf O O Hf O Hf O Hf O O O O O O Hf O O O O Hf Hf Hf O Hf O O Hf O O O Hf O Hf O O O Hf Hf O O Hf O Hf O O O Hf O Hf O O O Y O O O O O O Y O O V O V O O Y O V Y V O O", "tags": "001010101101101100101000000111100101010101101000101000101111001110101011212122221212212111121121211212122211222212112122112122122122112111121211111111111111111111111111", "positions_angstrom": [[5.346, 7.885, 5.702], [6.791, 5.822, 6.103], [8.399, 10.385, 13.287], [0.037, 2.566, 6.918], [6.098, 5.968, 12.117], [3.437, 4.273, 8.337], [8.133, 4.409, 12.662], [1.665, 0.792, 5.95], [5.181, 8.859, 14.244], [6.121, 0.896, 10.255], [1.586, 2.216, 6.712], [7.29, 4.895, 10.13], [2.096, 10.38, 13.013], [2.336, 8.826, 7.448], [7.674, 0.793, 9.775], [1.595, 3.215, 10.048], [7.77, 0.373, 6.551], [4.191, 5.452, 6.079], [5.986, 3.207, 11.781], [1.474, 7.513, 7.925], [4.484, 0.964, 12.135], [8.383, 5.905, 6.372], [7.542, 0.557, 8.146], [5.347, 9.317, 7.899], [9.937, 8.491, 6.162], [5.214, 8.133, 9.013], [2.143, 9.734, 6.087], [0.133, 1.133, 11.877], [5.353, 8.386, 12.688], [3.927, 8.534, 9.868], [0.929, 10.289, 11.882], [5.153, 6.782, 8.098], [8.458, 3.424, 8.238], [3.142, 2.164, 13.851], [2.932, 2.97, 9.152], [4.235, 10.173, 14.37], [5.375, 6.476, 6.501], [7.918, 7.95, 12.22], [8.534, 5.994, 7.997], [1.724, 9.883, 10.51], [9.028, 3.075, 6.74], [10.343, 9.06, 12.13], [9.942, 4.849, 9.884], [8.937, 9.77, 6.252], [7.476, 1.232, 15.382], [9.098, 7.178, 5.626], [3.725, 9.862, 5.646], [1.899, 6.135, 7.145], [8.371, 2.056, 10.454], [8.52, 4.809, 9.108], [6.398, 7.548, 11.774], [2.922, 4.879, 6.906], [5.168, 9.394, 6.27], [10.449, 7.977, 7.617], [8.752, 9.329, 12.009], [0.84, 8.941, 5.383], [6.308, 7.881, 10.186], [8.311, 9.987, 10.595], [6.581, 5.004, 15.494], [3.468, 0.641, 13.334], [6.382, 10.398, 5.837], [2.355, 1.893, 8.099], [2.451, 8.449, 10.435], [4.13, 2.523, 10.068], [5.211, 1.926, 11.071], [8.192, 1.866, 6.043], [7.877, 10.263, 14.902], [2.261, 3.598, 6.114], [1.644, 7.404, 9.506], [8.988, 4.465, 5.888], [0.618, 4.233, 10.792], [6.886, 4.593, 11.669], [4.288, 2.364, 24.066], [1.633, 7.99, 20.766], [2.999, 4.117, 24.436], [10.748, 3.038, 19.252], [1.622, 4.116, 22.966], [0.5, 9.366, 22.669], [8.28, 5.859, 22.475], [8.274, 9.361, 22.475], [8.851, 6.896, 18.257], [4.285, 9.364, 24.066], [1.375, 4.653, 18.093], [5.753, 5.865, 22.668], [5.439, 7.614, 24.487], [8.444, 4.467, 17.233], [3.026, 9.364, 22.483], [6.354, 9.399, 20.18], [8.333, 9.366, 19.736], [8.456, 2.522, 16.626], [8.989, 6.131, 15.14], [8.244, 7.613, 24.427], [6.421, 9.332, 18.203], [6.813, 7.458, 20.906], [1.622, 7.617, 22.968], [3.752, 6.033, 16.906], [2.994, 0.614, 24.438], [2.997, 9.535, 20.213], [3.916, 3.481, 18.54], [4.29, 5.864, 24.064], [7.397, 2.215, 18.32], [6.874, 4.116, 22.961], [6.82, 0.732, 20.876], [10.685, 7.617, 24.491], [5.441, 4.115, 24.488], [2.996, 7.617, 24.439], [9.161, 3.092, 14.733], [1.803, 1.287, 16.003], [9.533, 9.364, 24.059], [3.03, 5.868, 22.482], [0.503, 2.367, 22.67], [5.749, 9.366, 22.671], [1.644, 3.824, 20.754], [9.535, 2.365, 24.059], [1.246, 0.42, 17.735], [7.687, 2.408, 20.219], [5.436, 0.616, 24.49], [9.838, 4.735, 13.925], [8.243, 0.617, 24.424], [10.683, 0.615, 24.488], [8.412, 8.753, 17.745], [8.919, 9.642, 15.976], [8.246, 4.118, 24.436], [6.115, 6.05, 18.89], [6.866, 0.616, 22.958], [8.277, 2.373, 22.476], [10.196, 9.238, 20.539], [0.505, 5.867, 22.675], [10.688, 4.114, 24.49], [4.176, 0.649, 20.38], [1.62, 0.616, 22.966], [9.535, 5.863, 24.062], [9.742, 7.298, 20.668], [4.649, 7.674, 15.193], [6.869, 7.616, 22.958], [2.703, 9.672, 18.237], [8.218, 6.057, 20.002], [1.073, 3.836, 14.813], [9.706, 4.678, 19.844], [3.028, 2.362, 22.484], [5.041, 5.866, 20.496], [5.75, 2.366, 22.67], [3.38, 2.526, 20.372], [7.118, 4.346, 20.775], [1.65, 5.458, 11.136], [10.16, 1.998, 17.517], [4.546, 5.451, 14.983], [4.562, 4.002, 20.896], [3.26, 5.893, 19.398], [7.062, 7.384, 16.657], [3.337, 5.453, 13.238], [9.547, 1.823, 20.163], [0.044, 3.763, 12.217], [5.05, 7.704, 17.595], [1.903, 1.858, 18.929], [3.392, 3.722, 16.071], [3.083, 4.8, 17.964], [10.421, 9.518, 18.472], [7.817, 5.819, 16.326], [4.582, 8.225, 19.953], [0.734, 6.291, 13.56], [8.922, 2.114, 12.516], [6.62, 9.284, 14.8], [2.27, 2.76, 15.233], [1.039, 5.973, 20.096], [2.065, 6.29, 12.555], [2.526, 7.864, 11.961], [1.343, 0.156, 20.815]]}, "run_times": ["melt and quench of 2 cells with the learned potential PET-MAD, 64 runs (168 atoms): 2,280 to 5,525 s each on 4 vCPUs (AMD EPYC, Intel Xeon).", "r²SCAN relaxation, 128 runs (168 atoms): 89 to 735 s each on 16 vCPUs (AMD EPYC, Intel Xeon).", "HSE06 single point, 4 runs (168 atoms): 454 to 712 s each on 16 vCPUs (AMD EPYC)."]}